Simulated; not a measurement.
{"formula": "KNaSO4", "space_group": "P-3m1", "property": "spin–orbit splittings at the band edges", "method": {"name": "r²SCAN with spin–orbit coupling", "program": "dft", "known_error": "In our tests on 11 semiconductors with no atom heavier than tellurium, r²SCAN's split-off energies were typically 5% under the measured ones (in Carrier and Wei, arXiv:cond-mat/0403409), while its gaps are usually too narrow, and its spin splittings have had only one test against measurement (Sakano et al., arXiv:1205.3005)."}, "notes": ["The bands, and so the gap, were made self-consistent with spin–orbit coupling, with no atom moved.", "The crystal has an inversion, which with time reversal keeps every level twofold, so no band's spins are split.", "Coordinates of k are in the reciprocal axes of the conventional cell.", "The remaining notes are on the crystal's structure and ground state.", "A real form can lie above another if it is made at high pressure or temperature. DFT can also misrank two forms, as r²SCAN puts rutile above anatase, and hcp Co above bcc.", "The gap in r²SCAN is typically 20 to 30% too narrow, by our tests."], "caution": "The crystal's structure or ground state is in some doubt; see the notes after the results.", "structure": {"cell": {"a": 5.584, "c": 7.15}, "sites": [["K", "2d", "1/3", "2/3", 0.1629], ["Na", "1a", 0, 0, 0], ["Na", "1b", 0, 0, 0.5], ["S", "2d", "1/3", "2/3", 0.7175], ["O", "2d", "1/3", "2/3", 0.5139], ["O", "6i", 0.1888, 0.8112, 0.7912]], "relaxed_in": "r²SCAN", "starting_structure": "a calculated one from the Materials Project"}, "values": {"r²SCAN_gap_without_the_coupling_eV": 6.12, "r²SCAN_gap_with_the_coupling_eV": 6.12, "valence_top_at": "near k = (0, 0.33, 0.12)", "conduction_bottom_at": "Γ", "valence_spin_splitting_meV": 0, "valence_spin_splitting_coefficient_α_eV_Å": 0, "conduction_spin_splitting_meV": 0, "conduction_spin_splitting_coefficient_α_eV_Å": 0}, "ground_state": {"method": "r²SCAN", "program": "dft", "energy_above_hull_meV_per_atom": 34, "magnetic_order": "none"}, "notes_on_the_results": {"notes": ["Without the coupling, neither edge is a threefold level that lies clear of the other bands, so no split-off energy is given.", "The remaining notes are on the crystal's structure and ground state.", "Another structure of this formula, one from the Materials Project in space group P3m1, lies 20 meV per atom below the crystal."]}, "run_times": {"this_property": ["r²SCAN+SOC single point with band energies (14 atoms, 4×4×4 k-mesh, with a search for the band edges over many further k-points): 9 s on 16 vCPUs (AMD EPYC)."]}}